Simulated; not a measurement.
{"formula": "Rb2ThPuS4", "space_group": "P2/m", "property": "orbital make-up of the electronic states", "method": {"name": "r²SCAN+rVV10, with Löwdin's projections of the states", "program": "our DFT code", "known_error": "In our tests on 61 crystals, our DFT code and VASP agreed within 0.05 eV on a centre and 1 point on a share nine times in ten, but another choice of orbitals often changes a share by 10 to 60% of itself, and typically moves a centre by 0.1 eV, or by 0.3 for an early metal's d and 0.7 for a metal's p."}, "notes": ["Our DFT code projects the states on free atoms' orbitals, made orthogonal by Löwdin's method, and our own script averages over energy, so counts and shares are approximate.", "A shell's centre is the mean energy of the middle 80% of its filled states, over all its element's atoms, and its marks are the means around their 10% and 90% points. Its count includes its share of the bonds, so a formally empty shell has one too.", "Energies are from the Fermi level, and states are counted down to −12 eV, or −17 for Rb 4p, Th 6d, Pu 6d and S 3p. A shell may have gaps between its marks, so its centre is a mean and needn't be a level. Weight in a distant band can pull a mark far out, and the centre too.", "In reality the 5f states of Pu are much changed by spin–orbit coupling and by correlation, which are left out, so their figures are only a rough guide.", "Densities of states are of both spins, and are converged to about 5%, except beside narrow peaks and in dips. Those at the Fermi level are averaged over about 0.1 eV, so beside a steep edge they take in its tail.", "The empty d shell of Rb isn't projected on, though those of Ca, Sr and Ba are. So the other atoms' figures take in part of that weight, and can read up to about a fifth higher than they would beside one of those three.", "The rest of the states lies in shells that aren't named, such as most elements' outer s, or in no orbital, as between the atoms. Most metals' empty p shells aren't projected on, so their neighbours' counts and shares take in part of that weight.", "The d shells of Th and Pu are wide enough to take in part of the neighbours' states, so their weight in the filled states and at the Fermi level can be too high.", "The f shell of Th is empty in the free atom, so its count is mixed in from other states, and its weight in the filled states and at the Fermi level depends much on the projection.", "These states are calculated without spin–orbit coupling, which would split Rb 4p, Th 5f and Th 6d.", "The remaining notes are on the crystal's structure and ground state.", "A partly filled 5f shell has several states in r²SCAN, and a calculation can end in one that is up to 0.1 eV per atom above the lowest, with another gap and another ranking of the magnetic orders. In our tests, r²SCAN's volumes for metals with moments on plutonium ran from 6% too small to 10% too large.", "The ground state's moments on plutonium are the spins alone, without the orbital moments that spin–orbit coupling brings. The real moments on plutonium, and their order, may be quite different, and in many such metals they vanish.", "DFT can miss strong correlation in the 5f bands of plutonium, so the real states at the Fermi level may be quite different.", "r²SCAN+rVV10 can give a metal moments that are too large, or that the real one lacks, and can choose the wrong order."], "caution": "The crystal's structure or ground state is in some doubt; see the notes after the results.", "structure": {"cell": {"a": 7.224, "b": 4.167, "c": 7.989, "beta": 107.41}, "sites": [["Rb", "1a", 0, 0, 0], ["Rb", "1e", 0.5, 0.5, 0], ["Th", "1f", 0, 0.5, 0.5], ["Pu", "1g", 0.5, 0, 0.5], ["S", "2m", 0.2289, 0, 0.7004], ["S", "2n", 0.2594, 0.5, 0.3019]], "relaxed_in": "r²SCAN+rVV10", "starting_structure": "a calculated one from the Alexandria database"}, "values": {"filled_shells": {"Rb 4p": {"electrons_per_atom": 6.0, "centre_eV": -12.72, "lower_mark_eV": -13.3, "upper_mark_eV": -12.4}, "Th 6d": {"electrons_per_atom": 2.3, "centre_eV": null, "lower_mark_eV": null, "upper_mark_eV": -1.8}, "Th 5f": {"electrons_per_atom": 0.6, "centre_eV": -3.5, "lower_mark_eV": -4.6, "upper_mark_eV": -1.0}, "Pu 6d": {"electrons_per_atom": 1.8, "centre_eV": null, "lower_mark_eV": null, "upper_mark_eV": -2.3}, "Pu 5f": {"electrons_per_atom": 5.6, "centre_eV": -0.74, "lower_mark_eV": -1.8, "upper_mark_eV": -0.2}, "S 3p": {"electrons_per_atom": 4.7, "centre_eV": -4.12, "lower_mark_eV": -5.2, "upper_mark_eV": -3.3}}, "states_at_the_fermi_level_per_eV_per_atom": 0.31, "mean_states_per_eV_per_atom_in_ranges_from_the_fermi_level": {"−1.5 to 0 eV": 0.5, "−0.3 to 0 eV": 0.74, "0 to 0.3 eV": 0.31, "0 to 1.5 eV": 0.89}, "shares_at_the_fermi_level_percent": {"Pu 5f": 60, "Th 6d": 13, "Pu 6d": 12, "S 3p": 4, "Th 5f": 3, "the rest": 7}, "states_at_the_fermi_level_per_eV_per_atom_of_its_element": {"Th 6d": 0.32, "Th 5f": 0.084, "Pu 6d": 0.3, "Pu 5f": 1.46, "S 3p": 0.025}}, "ground_state": {"method": "r²SCAN+rVV10", "program": "our DFT code", "energy_above_hull_meV_per_atom": 44, "magnetic_order": "antiferromagnetic", "kind_of_order_is_decided_in_this_method": false}, "notes_on_the_results": {"notes": ["Part of Th 6d lies far down, among the s bands, which pull its lower mark down to −13.5 eV, and can pull its centre too, which comes out at −5.39 eV, so neither is given as a value.", "Part of Pu 6d lies far down, among the s bands, which pull its lower mark down to −13.9 eV, and can pull its centre too, which comes out at −5.86 eV, so neither is given as a value.", "Within 1.5 eV of the Fermi level the density of states, per eV and atom and averaged over about 0.1 eV, is highest (2.13) at the upper end of that range. Unaveraged, it is under 0.002, as in a gap or a very light band, from about −3.02 to −1.37 eV.", "The remaining notes are on the crystal's structure and ground state.", "The magnetic order is undecided, since the lowest states are too close to rank with confidence.", "Spin–orbit coupling takes the ground state's density of states at the Fermi level from 0.31 to 0.62 per eV per atom. So large a change may come from a sharp peak, and is then unreliable."]}, "run_times": {"this_property": ["Our DFT code, r²SCAN+rVV10 single point with density of states (16 atoms, 135 k-points, 720-point k-mesh for the density of states, spin-polarised): 3.8 min on 16 vCPUs (Intel Xeon)."]}}